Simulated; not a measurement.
{"formula": "Hg2SiTe4", "space_group": "I-4", "property": "effective masses", "method": {"name": "r²SCAN+rVV10 without spin–orbit coupling or phonons, as the bare bands' conductivity masses, averaged over each edge's carriers at 300 K", "program": "The DFT code and BoltzTraP2 26.3.1", "known_error": "In our tests against HSE06 with spin–orbit coupling, r²SCAN's mean masses were 8% off for the electrons of 12 semiconductors and 13% off for the holes of nine, which were mostly too light."}, "notes": ["A carrier's mass is the harmonic mean over directions.", "The distance to the next band is the least at one k-point, among the states within 0.1 eV of the edge.", "Spin–orbit coupling on its heavy atoms can change the masses markedly.", "Spin–orbit coupling splits a degenerate valence top, and can make the holes' density-of-states mass lighter.", "The remaining notes are on the crystal's structure and ground state.", "Without spin–orbit coupling, a narrow gap in r²SCAN+rVV10 of a compound of Sb, Te, Hg or Tl can be too wide as well as too narrow.", "With spin–orbit coupling a gap in r²SCAN+rVV10 is usually too narrow, so it needn't be nearer the real one than the gap without."], "structure": {"cell": {"a": 6.092, "c": 12.089}, "sites": [["Hg", "2a", 0, 0, 0], ["Hg", "2c", 0, 0.5, 0.25], ["Si", "2b", 0, 0, 0.5], ["Te", "8g", 0.1933, 0.2588, 0.6315]], "relaxed_in": "r²SCAN+rVV10", "starting_structure": "a calculated one, made by putting other elements into a structure from the Materials Project or the Crystallography Open Database and relaxing it with the learned potential PET-OMat"}, "values": {"electron_mass_mₑ": 0.14, "electron_masses_by_direction_mₑ": {"in the ab plane": 0.13, "along c": 0.19}, "electron_density_of_states_mass_mₑ": 0.13, "effective_density_of_conduction_states_at_300_K_per_cm3": 1.2e+18, "conduction_bottom_at": "Γ", "distance_to_the_next_conduction_band_eV": 0.64, "hole_mass_mₑ": 0.48, "hole_masses_by_direction_mₑ": {"in the ab plane": 0.47, "along c": 0.5}, "hole_density_of_states_mass_mₑ": 1.2, "effective_density_of_valence_states_at_300_K_per_cm3": 3.4e+19, "valence_top_at": "Γ", "distance_to_the_next_valence_band_eV": 0.0}, "ground_state": {"method": "r²SCAN+rVV10", "program": "dft", "energy_above_hull_meV_per_atom": 0, "magnetic_order": "none"}, "notes_on_the_results": {"notes": ["Two bands meet at the valence top, to within 5 meV."]}, "run_times": {"this_property": ["r²SCAN+rVV10 single point with band energies (7 atoms, 5×5×5 k-mesh, bands at 39 k-points): 28 s on 4 vCPUs (AMD EPYC).", "r²SCAN+rVV10 single point with band energies, 5 runs (7 atoms, 5×5×5 k-mesh): from 9 s (bands at 229 k-points) to 16 s (bands at 262 k-points) on 16 vCPUs, summing to 63 s.", "BoltzTraP2, band interpolation and Boltzmann transport (7 atoms, 4 bands, 754 irreducible k-points): 21 s on 4 vCPUs (AMD EPYC).", "Together these used 20 vCPU-minutes."]}}